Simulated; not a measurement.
{"formula": "Tl3Ca2TaS6", "space_group": "C2/m", "property": "spin–orbit splittings at the band edges", "method": {"name": "r²SCAN with spin–orbit coupling", "program": "dft", "known_error": "In our tests on 11 semiconductors with no atom heavier than tellurium, r²SCAN's split-off energies were typically 5% under the measured ones (in Carrier and Wei, arXiv:cond-mat/0403409), while its gaps are usually too narrow, and its spin splittings have had only one test against measurement (Sakano et al., arXiv:1205.3005)."}, "notes": ["The bands, and so the gap, were made self-consistent with spin–orbit coupling, with no atom moved.", "The crystal has an inversion, which with time reversal keeps every level twofold, so no band's spins are split.", "Coordinates of k are in the reciprocal axes of the conventional cell.", "The remaining notes are on the crystal's structure and ground state.", "Without spin–orbit coupling, a narrow gap in r²SCAN+rVV10 of a compound of Sb, Te, Hg or Tl can be too wide as well as too narrow."], "values": {"r²SCAN_gap_without_the_coupling_eV": 0.82, "r²SCAN_gap_with_the_coupling_eV": 0.74, "valence_top_at": "zone-boundary point k = (0, 0, 0.5)", "conduction_bottom_at": "zone-boundary point k = (0, 1, 0.5)", "valence_spin_splitting_meV": 0, "valence_spin_splitting_coefficient_α_eV_Å": 0, "conduction_spin_splitting_meV": 0, "conduction_spin_splitting_coefficient_α_eV_Å": 0}, "structure": {"cell": {"a": 6.835, "b": 11.752, "c": 7.598, "beta": 106.87}, "sites": [["Tl", "2a", 0, 0, 0], ["Tl", "4g", 0, 0.3284, 0], ["Ca", "4h", 0, 0.1658, 0.5], ["Ta", "2d", 0, 0.5, 0.5], ["S", "4i", 0.272, 0, 0.7055], ["S", "8j", 0.2128, 0.3522, 0.6943]], "relaxed_in": "r²SCAN+rVV10", "starting_structure": "a calculated one from the Alexandria database"}, "ground_state": {"method": "r²SCAN+rVV10", "program": "dft", "energy_above_hull_meV_per_atom": 29, "magnetic_order": "none"}, "notes_on_the_results": {"notes": ["Without the coupling, neither edge is a threefold level that lies clear of the other bands, so no split-off energy is given."]}, "run_times": {"this_property": ["r²SCAN single point, 2 runs (12 atoms): 7 s (32 k-points) and 17 s (160 k-points) on 4 vCPUs (Intel Xeon).", "r²SCAN single point with band energies (12 atoms, 32 k-points, bands at 76 k-points): 7 s on 16 vCPUs (Intel Xeon).", "r²SCAN single point with band energies, 2 runs (12 atoms, 32 k-points): 8 s (bands at 10 k-points) and 11 s (bands at 31 k-points) on 4 vCPUs (AMD EPYC).", "r²SCAN+SOC single point with band energies (12 atoms, 32 k-points, with a search for the band edges over many further k-points): 13 s on 16 vCPUs (Intel Xeon).", "Together these used 8.2 vCPU-minutes."]}}